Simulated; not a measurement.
{"formula": "Cu", "space_group": "Fm-3m", "property": "dilute substitutional solute", "of": {"solute": "Ru"}, "method": {"name": "r²SCAN supercell, relaxed in a fixed cell and corrected for its strain", "program": "dft", "known_error": "In pure non-magnetic metals, plain r²SCAN missed 22 measured heats of solution by 0.13 eV on average and up to 0.5, 32 changes of volume by 0.6 Å³ and up to 3.8, with transition metals' the worst, and 18 bindings with a vacancy by 0.07 eV and up to 0.2, and all three heats at saturation were 0.3 to 0.7 eV too high."}, "notes": ["One atom of Ru took the place of one of Cu in a supercell of 64 atoms that repeats every 10.1 Å, and the atoms were relaxed in the fixed cell.", "No site between the atoms was calculated. Each relaxation kept its starting symmetry, so a lower form with less would have been missed. Zero-point motion and the entropy of vibrations are left out."], "caution": "The crystal's structure or ground state is in some doubt; see the notes after the results.", "structure": {"cell": {"a": 3.577}, "sites": [["Cu", "4a", 0, 0, 0]], "relaxed_in": "r²SCAN", "starting_structure": "a measured one from the Crystallography Open Database"}, "values": {"replaces": "Cu", "heat_of_solution_from_its_element_eV": 1.07, "heat_of_solution_at_saturation_eV": 1.07, "change_of_volume_Å3_per_solute_atom": 3.0, "strongest_binding_with_a_neighbouring_vacancy_eV": -0.14}, "ground_state": {"method": "r²SCAN", "program": "dft", "energy_above_hull_meV_per_atom": 0, "magnetic_order": "none"}, "notes_on_the_results": {"notes": ["Its heat of solution is 1.07 eV, counted from hcp Ru (space group P6_3/mmc). None of the compounds of Ru that were calculated would form first, so the heat at saturation is the same. The higher that is, the less dissolves.", "Relaxing moves the nearest atoms: 12 Cu by 0.02 Å outwards on average. By the cell's stress and the host's bulk modulus, each atom of Ru would swell the crystal by 3.0 Å³, or 26% of a mean atom's volume. The Ru has next to no moment.", "Its binding energy with a vacancy of Cu at 2.53 Å is −0.14 eV, so they repel. There the Ru moves 0.07 Å towards the empty site. That is counted from the solute and the vacancy in cells of their own, with every cell corrected for its strain.", "The remaining notes are on the crystal's structure and ground state.", "Only estimates put some other structures of this formula higher, so one may still be lower. They rest partly on a stored DFT result in the DFT code's r²SCAN+rVV10, shifted by a fit to the scale of the DFT code's r²SCAN, and partly on structures that a learned potential relaxed, and DFT didn't."]}, "run_times": {"this_property": ["Choice of a supercell: 6 s on 16 vCPUs (AMD EPYC).", "r²SCAN single point, 3 runs (1 atom, 24×24×24 k-mesh): 4 to 5 s each on 4 vCPUs (AMD EPYC), summing to 14 s.", "r²SCAN single point, 7 runs: from 35 s (63 atoms, 3×3×3 k-mesh, spin-polarised) to 15 min (63 atoms, 6×6×6 k-mesh, spin-polarised) on 16 vCPUs (AMD EPYC), summing to 25 min.", "r²SCAN relaxation in a fixed cell, 7 runs (3×3×3 k-mesh): from 20 s (64 atoms, 4 steps) to 3.6 min (63 atoms, spin-polarised, 3 steps) on 16 vCPUs (AMD EPYC), summing to 7.7 min.", "Together these used 8.8 vCPU-hours.", "Its runs, timed or not, include those on the perfect crystal, but not any shared ones behind its elements' energies and its competing phases."]}}